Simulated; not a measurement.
{"formula": "VCr3Ir4", "space_group": "I4/mmm", "property": "magnetic moments under pressure", "method": {"name": "r²SCAN, from cells of slightly less and more volume with the shape and atoms relaxed, at 0 K", "program": "dft", "known_error": "In our tests of r²SCAN on three strongly magnetic metals, the net moment's fall with pressure was within 12% of the measured one in two of them, but three times too small in YFe₂, and in 29 crystals whose d ln m/d ln V was 1 or more, another meta-GGA found no magnetic order in half, and typically differed by a factor of two in the rest."}, "notes": ["r²SCAN can give V, Cr or Mn moments that are too large, or that the real metal lacks, and may then make it far too soft. In one test, on ten metals in which a third or more of the atoms were of those elements and had at least 1 μB, three bulk moduli were 24 to 43% below the measured ones, and the rest within 18%.", "The values leave out spin–orbit coupling.", "The remaining notes are on the crystal's structure and ground state.", "r²SCAN puts the magnetic metals Cr, Fe and Co too low in energy beside many of their compounds, so one that has been made can seem unstable, most of all where that element is among its competing phases.", "r²SCAN can give a metal moments that are too large, or that the real one lacks, and can choose the wrong order.", "r²SCAN's large moments on Cr made several metals' volumes over 5% too large in our tests."], "values": {"log_moment_slope_with_log_volume": 1.64, "hydrostatic_bulk_modulus_GPa": 237}, "structure": {"cell": {"a": 3.879, "c": 14.556}, "sites": [["V", "2a", 0, 0, 0], ["Cr", "2b", 0, 0, 0.5], ["Cr", "4e", 0, 0, 0.25], ["Ir", "8g", 0, 0.5, 0.1215]], "relaxed_in": "r²SCAN", "starting_structure": "a calculated one from the Alexandria database"}, "ground_state": {"method": "r²SCAN", "program": "dft", "energy_above_hull_meV_per_atom": 15, "magnetic_order": "antiferromagnetic"}, "notes_on_the_results": {"notes": ["With 2% less and more volume (steps of 0.02 in ln V), and the shape and atoms relaxed, in the same magnetic order, the pressure changes by +4.98 and −4.50 GPa, which is a bulk modulus of 237 GPa. Each 1% of volume changes a by 0.37% and c by 0.25%.", "The integral of the spin density's size, which is 1.20 μB per atom, changes by −3.31% when squeezed and by +3.24% when stretched, so d ln m/d ln V is 1.64."]}, "run_times": {"this_property": ["r²SCAN relaxation in a fixed cell, 5 runs (16 atoms, 392 k-points, spin-polarised): from 19 s to 48 s (both of those: 3 steps) on 16 vCPUs, summing to 2.5 min."]}}